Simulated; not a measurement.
{"formula": "V2W2Cr", "space_group": "C2/m", "property": "plasma frequency and Fermi velocity", "method": {"name": "r²SCAN", "program": "The DFT code and BoltzTraP2 26.3.1", "known_error": "In our tests on 28 metals, its plasma frequencies missed the measured ones by 13% in the median and were mostly too high, most of all in the magnets Fe and FeSn, at 1.7 and 2.6 times the measured."}, "notes": ["BoltzTraP2 interpolated the bands from 9434 irreducible k-points. The sums over the Fermi surface are at 300 K, without spin–orbit coupling. The plasma frequency is Drude's, unscreened. All electrons are taken to have one mean free path λ, which isn't calculated. Correlations that make electrons heavier are left out.", "The remaining notes are on the crystal's structure and ground state.", "r²SCAN puts the magnetic metals Cr, Fe and Co too low in energy beside many of their compounds, so one that has been made can seem unstable, most of all where that element is among its competing phases."], "values": {"plasma_frequency_eV": 5.13, "rms_fermi_velocity_1e5_m_per_s": 5.09, "resistivity_times_mean_free_path_1e-16_ohm_m2": 10.4, "lowest_plasma_frequency_eV": 4.94, "highest_plasma_frequency_eV": 5.46, "resistivity_times_mean_free_path_along_best_axis_1e-16_ohm_m2": 9.41, "resistivity_times_mean_free_path_along_worst_axis_1e-16_ohm_m2": 11.2}, "structure": {"cell": {"a": 9.12, "b": 4.254, "c": 7.479, "beta": 106.48}, "sites": [["V", "4i", 0.0451, 0, 0.3469], ["V", "4i", 0.1527, 0, 0.0495], ["W", "4i", 0.3455, 0, 0.4475], ["W", "4i", 0.452, 0, 0.1496], ["Cr", "4i", 0.2502, 0, 0.7504]], "relaxed_in": "r²SCAN", "starting_structure": "a calculated one from the Alexandria database"}, "ground_state": {"method": "r²SCAN", "program": "dft", "energy_above_hull_meV_per_atom": 63, "magnetic_order": "none"}, "notes_on_the_results": {"notes": ["The plasma frequency is 5.46 eV at 19° from [10−1], 4.98 at 7° from [101] and 4.94 along b, with a root mean square of 5.13. On their own k-mesh, these sums have 0.54 states per eV and atom at the Fermi level.", "The resistivity times λ is 9.41 × 10⁻¹⁶ Ω m² at 12° from [10−1], 10.7 along [101] and 11.2 along b, with a harmonic mean of 10.4."]}, "run_times": {"this_property": ["r²SCAN single point with band energies, 18 runs (10 atoms, 384 k-points): from 17 s (bands at 164 k-points) to 30 s (bands at 1,179 k-points) on 16 vCPUs (AMD EPYC), summing to 7.2 min.", "BoltzTraP2, band interpolation and Boltzmann transport, 3 runs (10 atoms, 10 bands): from 7 s (164 irreducible k-points) to 12 s (1,214 irreducible k-points) on 4 vCPUs (AMD EPYC), summing to 27 s.", "BoltzTraP2, band interpolation and Boltzmann transport, 2 runs (10 atoms, 10 bands): 42 s (3,340 irreducible k-points) and 4.7 min (9,434 irreducible k-points) on 32 vCPUs (AMD EPYC).", "Together these used 4.8 vCPU-hours."]}}